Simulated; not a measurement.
{"formula": "La2CuGe3", "space_group": "P-6m2", "property": "relaxed structure and formation energy", "method": {"name": "r²SCAN", "program": "dft", "known_error": "On alloys and other crystals with few anions or none in our tests, it missed measured formation enthalpies by 0.05 eV per atom and volumes by 1.5% on average. Its competing phases and elements may have used any of our builds. Put on one zero, their energies agreed within 0.13 meV per atom in nine of ten, but about one magnetic run in fifty ended in another state."}, "notes": ["A learned potential took the relaxation's first steps, and DFT finished it. No distortion of lower symmetry was looked for, except any that an order of spins or orbitals brings, so the crystal may be unstable against one.", "The hull is built from a list of measured and predicted phases of these elements, in the same method. Most of those were relaxed by a learned potential and then loosely by DFT, which in a few left the potential's cell as it was.", "In our tests the cohesive energies of 22 transition metals missed by 0.4 eV per atom on average, and a compound carries its elements' errors in proportion.", "The states at the Fermi level are averaged over about 0.1 eV.", "A label such as Ge1 counts that element's sites, in the structure's order.", "The formation energy is relative to double hcp La, fcc Cu and diamond Ge."], "values": {"formation_energy_eV_per_atom": -0.752, "energy_above_hull_meV_per_atom": 72, "cohesive_energy_eV_per_atom": 4.65, "band_gap_eV": 0.0, "states_at_fermi_level_per_eV_per_atom": 0.37, "unenhanced_sommerfeld_coefficient_mJ_per_K2_per_mol_of_atoms": 0.87, "density_g_per_cm3": 6.75, "volume_Å3_per_atom": 22.92, "magnetic_order": "none", "dimensions_of_bonding": 3, "is_polar": false, "nearest_neighbours_Å": {"Cu–Ge": 2.49, "Ge–Ge": 2.49, "La–Ge": 3.23}, "neighbours": {"La": "9 Ge (3 at 3.23 and 6 at 3.33 Å) and 3 Cu at 3.23 Å", "Cu": "3 Ge at 2.49 Å and 6 La at 3.23 Å", "Ge1": "3 Ge at 2.49 Å and 6 La at 3.33 Å", "Ge2": "3 Cu at 2.49 Å and 6 La at 3.23 Å", "Ge3": "3 Ge at 2.49 Å and 6 La at 3.33 Å"}, "lowest_mixture_of_other_formulas": [{"formula": "La3Cu2Ge4", "space_group": "C2/m", "share_of_atoms": 0.6, "formation_energy_eV_per_atom": -0.818, "structure_is_from": "Alexandria"}, {"formula": "La3Ge5", "space_group": "Fdd2", "share_of_atoms": 0.267, "formation_energy_eV_per_atom": -0.855, "structure_is_from": "the Materials Project"}, {"formula": "LaCuGe2", "space_group": "Cmcm", "share_of_atoms": 0.133, "formation_energy_eV_per_atom": -0.678, "structure_is_from": "the Materials Project"}], "energy_above_that_mixture_meV_per_atom": 57}, "structure": {"cell": {"a": 4.305, "c": 8.569}, "sites": [["La", "2g", 0, 0, 0.2409], ["Cu", "1c", "1/3", "2/3", 0], ["Ge", "1d", "1/3", "2/3", 0.5], ["Ge", "1e", "2/3", "1/3", 0], ["Ge", "1f", "2/3", "1/3", 0.5]], "relaxed_in": "r²SCAN", "before_relaxation": {"source": "a calculated one, made by putting other elements into a structure from the Materials Project or the Crystallography Open Database and relaxing it with the learned potential PET-OMat", "space_group": "P-6m2", "cell": {"a": 4.332, "c": 8.485}, "sites": [["La", "2g", 0, 0, 0.2409], ["Cu", "1c", "1/3", "2/3", 0], ["Ge", "1d", "1/3", "2/3", 0.5], ["Ge", "1e", "2/3", "1/3", 0], ["Ge", "1f", "2/3", "1/3", 0.5]]}}, "notes_on_the_results": {"notes": ["The crystal lies 72 meV per atom above another structure of this formula, one from Alexandria in space group Fmmm. That structure has a formation energy of −0.825 eV per atom and 22.6 Å³ per atom, and is listed with 12 atoms in its primitive cell. On its own mesh of k-points, that structure's gap is zero in r²SCAN.", "The relaxed crystal is itself among the listed phases, one built by analogy with a form of La₂CuSi₃.", "No lower state came from starting with parallel or opposed spins."]}, "run_times": {"relaxation_and_ground_state": ["The learned potential PET-MAD, first guess at the structure, which DFT may not use (6 atoms): 14 s on 4 vCPUs (Intel Xeon).", "r²SCAN single point, 11 runs: from 8 s (6 atoms, 256 k-points, spin-polarised, light settings) to 66 s (12 atoms, 128 k-points, spin-polarised, light settings) on 4 vCPUs, summing to 4.6 min.", "r²SCAN relaxation (6 atoms, 405 k-points, 5 steps): 3 s on one H100 GPU.", "r²SCAN relaxation (6 atoms, 864 k-points, 4 steps): 19 s on 4 vCPUs (AMD EPYC 9R45).", "r²SCAN single point with band energies (6 atoms, 405 k-points, bands at 147 k-points): 6 s on 16 vCPUs (AMD EPYC).", "Together these used 22 vCPU-minutes and 3 s of an H100."]}}